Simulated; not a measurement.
{"reaction": "FeCp2 + H2O → FeCp(OH) + CpH", "what": "Exchange of Cp in bis(cyclopentadienyl)iron with H2O, in the gas", "ligands": {"Cp": "cyclopentadienyl", "OH": "hydroxo"}, "about": "Each species is calculated as one uncharged molecule in vacuum, in its lowest form found, whatever its form in a real solid, liquid or vapour. Molecules are chosen to fill series, and some have never been made.", "series": ["Exchange of Cp in MCp2 with H2O, in the gas", "Exchange of X in FeX2 with H2O, in the gas", "Exchange of Cp in FeCp2 with a co-reactant, in the gas"], "method": {"program": "The DFT code, in Gaussian basis sets, with all electrons and scalar relativity (X2C).", "structures": "Shapes, conformers and spins were searched with the learned potential OrbMol-v2. The lowest few of each spin were then relaxed in PBE0-D3(BJ), which also gave the harmonic vibrations. That used x2c-TZVPPall on C and H, and the energies' basis on other atoms.", "energies": "Single points on those structures, each with a search for lower electronic states, in x2c-TZVPPall (quadruple zeta from K on) with added diffuse functions, and with no counterpoise correction. Open shells are unrestricted, and so is a singlet where that lowers it. Each species has the spin that is lowest in ωB97M-V, which is the main method. ωB97M(2) is a double hybrid. Its second-order term can fail badly for a partly filled d shell, above all in the first row.", "CCSD(T)": "On restricted Hartree–Fock orbitals, in x2c-TZVPPall, plus MP2's change on going to x2c-QZVPPall with added diffuse functions. Hf to Hg instead have cc-pwCVTZ-PP and cc-pwCVQZ-PP, with core potentials. The valence is correlated, with any shells just under it, and the rest is frozen. It isn't extrapolated to a complete basis.", "thermal_terms": "An ideal gas at 1 bar, of rigid rotors with PBE0-D3(BJ)'s unscaled harmonic vibrations. The entropy of modes under about 100 cm⁻¹ is damped by Grimme's formula. Only one conformer counts, so entropies and free energies of floppy molecules are rough. All the methods share these terms, and the spin–orbit shift.", "charges_and_bond_orders": "Intrinsic charges and spin populations come from the DFT code's own form of intrinsic atomic orbitals, and bond orders are Wiberg–Mayer indices in similar orbitals.", "spin_orbit_coupling": "Only degenerate radicals' first-order lowering is counted, from their PBE0 orbitals, or for a free atom from the DFT code's built-in PBE atom."}, "check_against_measurements": "This reaction counts as unchecked, as the check had too few cases like it. On 30 measured exchange enthalpies (nearly all the mean, per ligand, of replacing all of a centre's halides, methyls or hydrides with HF or water), ωB97M-V is off by a mean of 5 kJ/mol (11%), and passes the marks that were set beforehand.", "check_of_the_search": "Of 139 random reactions that were searched again, with 2.5 times the effort and other random starts, 0 of 263 species and 2 of 32 saddles came out over 4 kJ/mol lower. The largest fall in a barrier was 41 kJ/mol (13%). The reaction enthalpies moved by a mean of 0.1 kJ/mol (0.04%). That leaves out 1 whose repeat hadn't ended.", "doubts": ["Some of these results are doubtful; see the notes after them."], "products_less_reactants": {"enthalpy_at_298_K_kJ_per_mol": {"ωB97M-V": 118.8, "PBE0-D3(BJ)": 104.2, "r²SCAN-D4": 170.3, "ωB97M(2)": 325.5, "CCSD(T)": 191.7}, "agreement": "The 5 values agree on its sign. They span 221 kJ/mol, or 186% of ωB97M-V's.", "its_parts_kJ_per_mol": {"ωB97M-V electronic energy": 130.2, "spin–orbit shift": -4.4, "PBE0-D3(BJ) zero-point energy": -10.6, "heating to 298 K": 3.6}, "PBE0-D3(BJ)_entropy_at_298_K_J_per_mol_K": 97, "ωB97M-V_Gibbs_energy_at_1_bar_kJ_per_mol": {"298 K": 90, "500 K": 71, "700 K": 52}, "D3(BJ)_dispersion's_part_of_PBE0's_value_kJ_per_mol": 11.4}, "barrier": {"path": "One step, in the reactant's spin, in which one molecule of the co-reactant binds to the centre, and passes a hydrogen to the leaving ligand's donor atom. No other mechanism was searched, and one may be faster. No saddle in the product's spin was searched, nor the crossing to it, so the real rate may be higher or lower by powers of ten. Any complex of the two reactants isn't calculated here. Where a Lewis acid meets a base such as NH3 or H2O, the barrier from their complex can be higher by 100 kJ/mol or more.", "search": "It's the lowest found in 24 tries with the learned potential OrbMol-v2, refined in PBE0-D3(BJ). Only the potential's own saddle, which lies close by, was followed downhill to both sides.", "check_against_measurements": "This kind of step is unchecked, as the check had no such case. A check on 9 measured activation energies (of β-hydride elimination from alkyls of B, Al and Ga, and of the decay of SiH4, Si2H6 and GeH4) missed its marks, as only 5 gave a saddle in PBE0. With ωB97M-V added for such saddles, 9 of the same cases give one, and ωB97M-V is off by a mean of 10 kJ/mol (6.3%), and most on Si2H6, whose saddle lies under its products. Its changes between like molecules are 83% off, and too few are clear for a verdict.", "notes": ["The saddle is a singlet, and leads to products of that spin or to their complex. Reaching the quintet product needs a change of spin, and a saddle in that spin may lie lower."], "from_the_separate_reactants_to_the_saddle_without_tunnelling": {"enthalpy_at_298_K_kJ_per_mol": {"ωB97M-V": 197.1, "PBE0-D3(BJ)": 182.4, "r²SCAN-D4": 181.7, "ωB97M(2)": 322.3, "CCSD(T)": 258.0}, "agreement": "The 5 values agree on its sign. They span 141 kJ/mol, or 71% of ωB97M-V's.", "its_parts_kJ_per_mol": {"ωB97M-V electronic energy": 210.1, "spin–orbit shift": 0.0, "PBE0-D3(BJ) zero-point energy": -10.6, "heating to 298 K": -2.4}, "PBE0-D3(BJ)_entropy_at_298_K_J_per_mol_K": -109, "ωB97M-V_Gibbs_energy_at_1_bar_kJ_per_mol": {"298 K": 230, "500 K": 253, "700 K": 276}, "D3(BJ)_dispersion's_part_of_PBE0's_value_kJ_per_mol": -6.3}, "saddle_in_PBE0-D3(BJ)": {"imaginary_wavenumber_cm⁻¹": 1055, "breaking": [{"bond": "O–H", "length_Å": 1.314, "order": 0.34}, {"bond": "Fe–C", "length_Å": 3.068, "order": 0.03}], "forming": [{"bond": "C–H", "length_Å": 1.301, "order": 0.47}, {"bond": "Fe–O", "length_Å": 1.876, "order": 0.48}], "moving_hydrogen's_intrinsic_charge_e": 0.3, "centre's_intrinsic_charge_e": 1.02, "atoms_Å": "Fe 0.000 0.000 0.000; C -1.286 1.223 -1.106; C -0.254 0.703 -1.935; C 0.990 1.195 -1.461; C 0.730 1.981 -0.322; C -0.672 2.008 -0.104; H -2.344 1.038 -1.214; H -0.390 0.043 -2.778; H 1.963 0.959 -1.864; H 1.474 2.455 0.300; H -1.177 2.514 0.705; C 0.391 -2.218 2.083; C -0.900 -1.863 2.632; C -1.034 -0.504 2.631; C 0.209 0.080 2.188; C 1.091 -0.960 1.897; H 0.912 -3.137 2.323; H -1.676 -2.573 2.883; H -1.920 0.053 2.900; H 0.481 1.118 2.314; H 2.141 -0.860 1.665; O -0.168 -1.834 -0.358; H 0.011 -2.333 0.845; H -0.868 -2.121 -0.945"}}, "rates": {"method": "Transition-state theory for this one path, with no tunnelling or recrossing, for a free precursor molecule in 100 Pa of the co-reactant. It's capped where the step or its reverse would outrun the collisions of hard spheres 5 Å across. Where the two bind by over about 90 kJ/mol, most of the precursor can be held as their complex, and reacts more slowly than this. No saddle in the product's spin was searched, nor the crossing to it, so the real rate may be higher or lower by powers of ten. It's the forward rate alone, in the high-pressure limit, so a small molecule at a reactor's pressure can be far slower, and a surface far faster. The rates aren't checked against measurements, and an error of 10 kJ/mol changes one 8-fold at 300 °C. The methods share their entropies, whose error can be tenfold too, and isn't in the spread.", "200 °C": {"log10_of_the_rate_per_s": {"ωB97M-V": -17.6, "PBE0-D3(BJ)": -16.0, "r²SCAN-D4": -15.9, "ωB97M(2)": -31.4, "CCSD(T)": -24.3}, "spread_across_methods_in_powers_of_ten": 15.5, "in_ωB97M-V": {"set_by": "the saddle", "ΔH_kJ_per_mol": 198, "log10_of_the_prefactor_of_exp(−ΔH/RT)_per_s": 4.3}}, "300 °C": {"log10_of_the_rate_per_s": {"ωB97M-V": -13.7, "PBE0-D3(BJ)": -12.4, "r²SCAN-D4": -12.3, "ωB97M(2)": -25.1, "CCSD(T)": -19.3}, "spread_across_methods_in_powers_of_ten": 12.8, "in_ωB97M-V": {"set_by": "the saddle", "ΔH_kJ_per_mol": 199, "log10_of_the_prefactor_of_exp(−ΔH/RT)_per_s": 4.4}}, "400 °C": {"log10_of_the_rate_per_s": {"ωB97M-V": -11.0, "PBE0-D3(BJ)": -9.9, "r²SCAN-D4": -9.8, "ωB97M(2)": -20.7, "CCSD(T)": -15.7}, "spread_across_methods_in_powers_of_ten": 10.9, "in_ωB97M-V": {"set_by": "the saddle", "ΔH_kJ_per_mol": 200, "log10_of_the_prefactor_of_exp(−ΔH/RT)_per_s": 4.5}}}, "species": [{"species": "FeCp2", "name": "bis(cyclopentadienyl)iron", "formula": "C10H10Fe", "spin": "singlet", "spins_tried": ["singlet", "triplet", "quintet"], "starts_relaxed": {"by the learned potential": 74, "by DFT, until clearly higher": 3}, "in_PBE0-D3(BJ)": {"bonds_to_the_centre": [{"ligand": "Cp", "count": 2, "binds": "by 5 of its 5 possible donor atoms", "distances_Å": {"Fe–C": [2.036, 2.036, 2.036, 2.036, 2.036]}, "sum_of_those_bonds'_orders": 1.66, "ligand's_intrinsic_charge_e": -0.4}], "angles_degrees": {"Cp–Fe–Cp": [180]}, "centre's_charge_e": {"intrinsic": 0.8, "Bader": 0.79}, "dipole_moment_D": 0.0, "highest_filled_level_eV": -5.87, "orbital_gap_eV": 5.73, "zero_point_energy_kJ_per_mol": 448.4, "entropy_at_298_K_J_per_mol_K": 355, "strongest_harmonic_infrared_bands_[cm⁻¹,km/mol]": [[492, 24], [515, 56], [842, 80], [1033, 38], [3259, 30]], "atoms_Å": "Fe 0.000 0.000 0.000; C -1.114 1.314 -1.085; C -0.891 0.123 -1.826; C 0.511 -0.048 -1.970; C 1.156 1.036 -1.317; C 0.151 1.878 -0.770; H -2.074 1.705 -0.786; H -1.653 -0.548 -2.189; H 1.001 -0.874 -2.462; H 2.221 1.178 -1.227; H 0.320 2.772 -0.191; C 0.575 -1.775 0.815; C -0.825 -1.590 0.966; C -1.033 -0.398 1.708; C 0.238 0.155 2.016; C 1.232 -0.696 1.463; H 1.053 -2.577 0.276; H -1.596 -2.228 0.562; H -1.989 0.030 1.967; H 0.417 1.076 2.548; H 2.298 -0.535 1.503"}}, {"species": "H2O", "name": "water", "formula": "H2O", "smiles": "O", "spin": "singlet"}, {"species": "FeCp(OH)", "name": "(cyclopentadienyl)(hydroxo)iron", "formula": "C5H6FeO", "spin": "quintet", "⟨S²⟩_in_ωB97M-V": 6.013, "spins_tried": ["singlet", "triplet", "quintet"], "starts_relaxed": {"by the learned potential": 46, "by DFT, until clearly higher": 3}, "in_PBE0-D3(BJ)": {"bonds_to_the_centre": [{"ligand": "Cp", "count": 1, "binds": "by 5 of its 5 possible donor atoms", "distances_Å": {"Fe–C": [2.208, 2.211, 2.271, 2.281, 2.32]}, "sum_of_those_bonds'_orders": 0.8, "ligand's_intrinsic_charge_e": -0.71}, {"ligand": "OH", "count": 1, "distances_Å": {"Fe–O": 1.8}, "bond_order": 0.69, "relaxed_force_constant_N_per_m": 328, "ligand's_intrinsic_charge_e": -0.62}], "angles_degrees": {"Cp–Fe–O": [173]}, "centre's_charge_e": {"intrinsic": 1.33, "Bader": 1.23}, "centre's_intrinsic_spin_population": 3.66, "dipole_moment_D": 1.64, "highest_filled_level_eV": -6.21, "orbital_gap_eV": 4.36, "zero_point_energy_kJ_per_mol": 250.7, "entropy_at_298_K_J_per_mol_K": 367, "strongest_harmonic_infrared_bands_[cm⁻¹,km/mol]": [[583, 158], [683, 98], [802, 167], [1026, 46], [3947, 74]], "atoms_Å": "Fe 0.000 0.000 0.000; C 1.140 1.890 0.038; C 0.351 1.885 1.217; C -1.010 1.914 0.835; C -1.072 1.929 -0.576; C 0.256 1.914 -1.077; H 2.218 1.903 -0.006; H 0.725 1.865 2.229; H -1.855 1.899 1.506; H -1.973 1.945 -1.170; H 0.543 1.953 -2.116; O -0.033 -1.795 0.120; H -0.074 -2.373 -0.639"}}, {"species": "CpH", "name": "cyclopentadiene", "formula": "C5H6", "smiles": "C1=CCC=C1", "spin": "singlet"}], "notes_on_the_results": {"doubts": ["ωB97M-V's reaction energy is 73 kJ/mol below CCSD(T)'s 203 (both electronic), so the main value is unsure.", "The reaction energy by ωB97M(2) lies 155 kJ/mol outside the range of ωB97M-V, PBE0-D3(BJ) and r²SCAN-D4. Either side may be wrong, as where one determinant describes a species badly.", "ωB97M-V's barrier is 61 kJ/mol below CCSD(T)'s 271 (both electronic), so the main value is unsure.", "The barrier by ωB97M(2) lies 125 kJ/mol outside the range of ωB97M-V, PBE0-D3(BJ) and r²SCAN-D4. Either side may be wrong, as where one determinant describes a species badly.", "In ωB97M-V, the saddle is a mixture of spins (⟨S²⟩ is 0.78, against 0.00 for a pure singlet), and its energy isn't corrected for that.", "CCSD(T) is unsure for FeCp2, whose T1 diagnostic is 0.045.", "CCSD(T) is unsure for the saddle, whose T1 diagnostic is 0.061."]}, "run_times": ["search over shapes, conformers and spins, with the learned potential OrbMol-v2, 4 runs (3 to 21 atoms): 13 to 217 s each on 4 vCPUs (AMD EPYC, Intel Xeon).", "PBE0-D3(BJ) relaxations and vibrations, in the DFT code, 2 runs (13 to 21 atoms): 728 to 740 s each on 8 vCPUs (AMD EPYC).", "single points in four functionals, with PBE0's charges and bond orders, in the DFT code, 3 runs (13 to 21 atoms): 343 to 1,545 s each on 8 vCPUs (AMD EPYC, Intel Xeon).", "PBE0-D3(BJ) relaxation along soft imaginary modes, and vibrations, in the DFT code (21 atoms): 861 s on 8 vCPUs (Intel Xeon).", "PBE0-D3(BJ) relaxations and vibrations, in the DFT code, 2 runs (3 to 11 atoms): 7 to 23 s each on 4 vCPUs (AMD EPYC).", "single points in four functionals, with PBE0's charges and bond orders, in the DFT code, 2 runs (3 to 11 atoms): 13 to 40 s each on 4 vCPUs (AMD EPYC).", "CCSD(T) in a triple-zeta basis, and MP2 in a quadruple-zeta one, in the DFT code (21 atoms): 33 s on one H100.", "CCSD(T) in a triple-zeta basis, and MP2 in a quadruple-zeta one, in the DFT code (3 atoms): 3 s on 4 vCPUs (AMD EPYC).", "CCSD(T) in a triple-zeta basis, and MP2 in a quadruple-zeta one, in the DFT code (13 atoms): 1,657 s on 16 vCPUs (AMD EPYC).", "CCSD(T) in a triple-zeta basis, and MP2 in a quadruple-zeta one, in the DFT code (11 atoms): 24 s on 8 vCPUs (AMD EPYC).", "search for the saddle point, with the learned potential OrbMol-v2 (24 atoms): 744 s on 4 vCPUs (AMD EPYC).", "PBE0-D3(BJ) saddle search and vibrations, in the DFT code (24 atoms): 727 s on 16 vCPUs (AMD EPYC).", "single points in four functionals, with PBE0's charges and bond orders, in the DFT code (24 atoms): 644 s on 16 vCPUs (AMD EPYC).", "CCSD(T) in a triple-zeta basis, and MP2 in a quadruple-zeta one, in the DFT code (24 atoms): 76 s on one H200."]}